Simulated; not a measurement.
{"formula": "Fe2RhPt", "space_group": "P4/mmm", "property": "relaxed structure and formation energy", "method": {"name": "r²SCAN", "program": "dft", "known_error": "On magnetic metals in our tests, it missed measured formation enthalpies by 0.08 eV per atom and volumes by 2% on average. Its competing phases and elements may have used any of our builds. Put on one zero, their energies agreed within 0.13 meV per atom in nine of ten, but about one magnetic run in fifty ended in another state."}, "notes": ["A learned potential took the relaxation's first steps, and DFT finished it. No distortion of lower symmetry was looked for, except any that an order of spins or orbitals brings, so the crystal may be unstable against one.", "The values with spin–orbit coupling rest on a further run, with no atom moved and the spins started along c. All the others leave it out.", "The hull is built from a list of measured and predicted phases of these elements, in the same method. Most of those were relaxed by a learned potential and then loosely by DFT, which in a few left the potential's cell as it was.", "In our tests the cohesive energies of 22 transition metals missed by 0.4 eV per atom on average, and a compound carries its elements' errors in proportion.", "The states at the Fermi level are averaged over about 0.1 eV.", "The formation energy is relative to ferromagnetic bcc Fe, fcc Rh and fcc Pt.", "r²SCAN puts the magnetic metals Cr, Fe and Co too low in energy beside many of their compounds, so one that has been made can seem unstable, most of all where that element is among its competing phases. In our tests, the formation energies of CoSb, Co₂P, Zr₂Co, HfCo₂, FeGe, FeSi and Cr₃Si lay about 0.1 to 0.2 eV per atom above measured ones, but those of Pt's alloys with Cr or Fe (CrPt₃, FePt, FePt₃ and Fe₃Pt) lay about as far below.", "r²SCAN can give a metal moments that are too large, or that the real one lacks, and can choose the wrong order."], "structure": {"cell": {"a": 3.95, "c": 3.47}, "sites": [["Fe", "2e", 0, 0.5, 0.5], ["Rh", "1a", 0, 0, 0], ["Pt", "1c", 0.5, 0.5, 0]], "relaxed_in": "r²SCAN", "before_relaxation": {"source": "a calculated one from the Alexandria database", "space_group": "P4/mmm", "cell": {"a": 3.867, "c": 3.675}, "sites": [["Fe", "2e", 0, 0.5, 0.5], ["Rh", "1a", 0, 0, 0], ["Pt", "1c", 0.5, 0.5, 0]]}}, "values": {"formation_energy_eV_per_atom": -0.275, "energy_above_hull_meV_per_atom": 13, "cohesive_energy_eV_per_atom": 5.39, "band_gap_eV": 0.0, "states_at_fermi_level_per_eV_per_atom": 0.5, "unenhanced_sommerfeld_coefficient_mJ_per_K2_per_mol_of_atoms": 1.19, "density_g_per_cm3": 12.57, "volume_Å3_per_atom": 13.53, "magnetic_order": "antiferromagnetic", "kind_of_order_is_decided_in_this_method": true, "net_moment_μB_per_formula_unit": 0.0, "formation_energy_with_spin_orbit_eV_per_atom": -0.269, "band_gap_with_spin_orbit_eV": 0.0, "states_at_fermi_level_with_spin_orbit_per_eV_per_atom": 0.51, "dimensions_of_bonding": 3, "is_polar": false, "nearest_neighbours_Å": {"Fe–Pt": 2.63, "Fe–Rh": 2.63}, "neighbours": {"Fe": "4 Rh at 2.63 Å, 4 Pt at 2.63 Å and 4 Fe at 2.79 Å [cuboctahedron]", "Rh": "8 Fe at 2.63 Å and 4 Pt at 2.79 Å [cuboctahedron]", "Pt": "8 Fe at 2.63 Å and 4 Rh at 2.79 Å [cuboctahedron]"}, "shortest_distances_of_other_pairs_Å": {"Rh–Rh": 3.47, "Pt–Pt": 3.47}, "lowest_mixture_of_other_formulas": [{"formula": "FePt", "space_group": "P4/mmm", "share_of_atoms": 0.5, "formation_energy_eV_per_atom": -0.341, "structure_is_from": "the Materials Project"}, {"formula": "FeRh", "space_group": "Pm-3m", "share_of_atoms": 0.5, "formation_energy_eV_per_atom": -0.235, "structure_is_from": "the Materials Project"}], "energy_above_that_mixture_meV_per_atom": 13}, "notes_on_the_results": {"notes": ["Another structure of this formula, one from the Materials Project in space group P4/mmm too but with its atoms arranged differently, lies 18 meV per atom above the crystal."]}, "run_times": {"relaxation_and_ground_state": ["The learned potential PET-OMat, first guess at the structure, which DFT may not use (4 atoms): 9 s on 4 vCPUs (AMD EPYC).", "r²SCAN single point, 12 runs: from 6 s (4 atoms, 768 k-points, light settings) to 28 s (16 atoms, 192 k-points, spin-polarised, light settings) on 4 vCPUs (AMD EPYC), summing to 3.3 min.", "r²SCAN relaxation (4 atoms, 686 k-points, spin-polarised, 7 steps): 19 s on 4 vCPUs (AMD EPYC).", "r²SCAN relaxation, 3 runs (spin-polarised): from 10 s (8 atoms, 384 k-points, 5 steps) to 25 s (8 atoms, 350 k-points, 7 steps) on 16 vCPUs (AMD EPYC), summing to 53 s.", "r²SCAN single point (4 atoms, 768 k-points, spin-polarised, light settings): 22 s on 4 vCPUs (AMD EPYC).", "r²SCAN single point with band energies (8 atoms, 810 k-points, bands at 205 k-points, spin-polarised): 14 s on 16 vCPUs (AMD EPYC).", "r²SCAN single point with density of states (8 atoms, 216 k-points, 1,728-point k-mesh for the density of states, spin-polarised): 13 s on 16 vCPUs (AMD EPYC).", "r²SCAN+SOC single point with density of states (8 atoms, 216 k-points, 1,728-point k-mesh for the density of states): 31 s on 16 vCPUs (AMD EPYC).", "Together these used 46 vCPU-minutes."]}}